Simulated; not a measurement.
{"series": "the Si vacancy in a stack of Al₂O₃ on 4H-SiC(0001), by its depth at interface 1, the Si face, (0001), of 4H-SiC under Al₂O₃", "what_changes": "its depth, and with it the local bonds and strain, and the potential of any built-in field, which in a glass is an accident of this small cell", "about": "These values are gathered from the members' own records, and the series may have further members that aren't given here. A pair of members is compared in the methods that have both. The methods disagree on it if two put it in opposite orders, each by more than any stated margin, and it's otherwise too close to tell if one is within that margin. Signs are counted likewise. A percentage is null where the mean size is within the margin. Agreement between methods doesn't show that they're right.", "quantities": [{"quantity": "the level +2/+1, in eV over the valence edge of 4H-SiC", "methods_and_checks": ["Plane-wave PAW DFT, with waves that fade out about a cutoff of 510 eV and end at 561, the one k-point (¼, ¼, ¼) and 0.01 eV of Gaussian smearing. The meta-GGA r²SCAN and the screened hybrid HSE06 each relaxed all the atoms, at a fixed lattice. Each cell is a periodic stack of 200 to 350 atoms or so, and a charge's images are corrected for in a model of layered dielectrics. Each charge has the lowest form that a search found near that site with the charge kept at the defect. Where a level lies outside the stack's gap, one of its charges is only metastable, and may lie several eV over a form that gives its carrier to the bands. A layer's band edges are calculated apart, in the same functional on a k-mesh, and lined up by the potential at its inner atoms. They are the bulk material's, and lack a thin layer's confinement, though a monolayer's are those of the lone sheet. A crystal's have r²SCAN's shift from spin–orbit coupling, which nothing else has, and a glass's lie in the tails of its bands. Against 10 measured levels of dangling bonds at Si and SiC under SiO₂, HSE06 was 0.58 eV off on average (28% of the gap). That failed our check, as it did no better between like cases than predicting no change. On Si its +1/0 levels were on average 0.31 eV too low (28%), and its 0/−1 levels 0.13 eV too high (12%). On SiC those of a C adatom over a second-layer C, which may not be the measured centre, were 2.01 eV too high (62%). On the hollow site, which was tried afterwards, its +1/0 level was 0.43 eV too low (13%), and its 0/−1 level 0.92 eV too high (28%). Against 46 measured levels of main-group defects in bulk crystals, placed in the middle of such stacks' channels, HSE06 gave a value for 43, and was 0.13 eV off on average (7% of the gap). That missed our marks, but beat predicting no change between like cases. Against 24 measured levels of transition metals placed likewise, HSE06 was 0.18 eV off on average (13% of the gap). That passed our check. Against 9 measured levels in insulators, which are less surely assigned, HSE06 gave a value for 7, and was 0.54 eV off on average (8% of the insulator's calculated gap), mostly too low. That missed our marks, but beat predicting no change between like cases. Against 36 measured valence offsets at insulators, HSE06 was 0.73 eV off on average (36% of their size), mostly too low. That missed our marks, but beat predicting no change between like cases. HSE06's isotropic hyperfine couplings were a median of 22% from 9 measured ones. That missed our marks, but beat predicting no change between like cases. On Al₂O₃ on 4H-SiC(0001): The disorder of so small a cell leaves a built-in field of about 0.9 V/nm in the film, in HSE06, which shifts its levels with depth."], "members": [{"member": "5.9 Å into the 4H-SiC from interface 1, the Si face, (0001), of 4H-SiC under Al₂O₃ (at Si81, which was bonded to four C)", "note": "In HSE06's charge +2, +1 and 0 a neighbouring C has moved into the vacant site and left its own, which makes another defect. So a level between such a charge and another joins two different defects. In charge +2 and +1 the atoms ended in different forms in HSE06 and r²SCAN, so part of their difference is one of structure.", "HSE06": 1.36, "HISS": 1.56, "TASK": 1.08, "r²SCAN": 0.97}, {"member": "3.3 Å into the 4H-SiC from interface 1, the Si face, (0001), of 4H-SiC under Al₂O₃ (at Si117, which was bonded to four C)", "note": "In HSE06's charge +2, +1 and 0 a neighbouring C has moved into the vacant site and left its own, which makes another defect. So a level between such a charge and another joins two different defects.", "HSE06": 1.39, "HISS": 1.58, "TASK": 1.09, "r²SCAN": 0.99}, {"member": "0.8 Å into the 4H-SiC from interface 1, the Si face, (0001), of 4H-SiC under Al₂O₃ (at Si141, which was bonded to three C and one O)", "note": "In HSE06 these two charges are never the lowest together. In HSE06's charge +2, +1 and 0 a neighbouring C has moved into the vacant site and left its own, which makes another defect. So a level between such a charge and another joins two different defects. In HSE06's charge −3 and −4 a neighbouring Al has moved into the vacant site and left its own, which makes another defect. So a level between such a charge and another joins two different defects. In HSE06 these atoms have left their sites in the clean stack, by up to 1.6 Å: in charge −1 and −2, Al197. The energies and levels of such a charge include that rearrangement. In charge 0 the atoms ended in different forms in HSE06 and r²SCAN, so part of their difference is one of structure.", "HSE06": 1.96, "HISS": 2.24, "TASK": 1.82, "r²SCAN": 1.56}], "agreement": {"margin": 0.05, "HISS against HSE06": {"on_each_member's_sign": {"agree": 3, "disagree": 0}, "on_each_pair's_order": {"agree": 2, "disagree": 0, "too_close_to_tell": 1}, "mean_difference": 0.223, "mean_absolute_difference_as_percent_of_the_mean_size": 14.2, "mean_absolute_difference_in_changes_between_members_as_percent_of_their_mean_size": 15.0}, "TASK against HSE06": {"on_each_member's_sign": {"agree": 3, "disagree": 0}, "on_each_pair's_order": {"agree": 2, "disagree": 0, "too_close_to_tell": 1}, "mean_difference": -0.24, "mean_absolute_difference_as_percent_of_the_mean_size": 15.3, "mean_absolute_difference_in_changes_between_members_as_percent_of_their_mean_size": 26.7}, "r²SCAN against HSE06": {"on_each_member's_sign": {"agree": 3, "disagree": 0}, "on_each_pair's_order": {"agree": 2, "disagree": 0, "too_close_to_tell": 1}, "mean_difference": -0.397, "mean_absolute_difference_as_percent_of_the_mean_size": 25.3, "mean_absolute_difference_in_changes_between_members_as_percent_of_their_mean_size": 1.7}}}, {"quantity": "the level +1/0, in eV over the valence edge of 4H-SiC", "methods_and_checks": ["Plane-wave PAW DFT, with waves that fade out about a cutoff of 510 eV and end at 561, the one k-point (¼, ¼, ¼) and 0.01 eV of Gaussian smearing. The meta-GGA r²SCAN and the screened hybrid HSE06 each relaxed all the atoms, at a fixed lattice. Each cell is a periodic stack of 200 to 350 atoms or so, and a charge's images are corrected for in a model of layered dielectrics. Each charge has the lowest form that a search found near that site with the charge kept at the defect. Where a level lies outside the stack's gap, one of its charges is only metastable, and may lie several eV over a form that gives its carrier to the bands. A layer's band edges are calculated apart, in the same functional on a k-mesh, and lined up by the potential at its inner atoms. They are the bulk material's, and lack a thin layer's confinement, though a monolayer's are those of the lone sheet. A crystal's have r²SCAN's shift from spin–orbit coupling, which nothing else has, and a glass's lie in the tails of its bands. Against 10 measured levels of dangling bonds at Si and SiC under SiO₂, HSE06 was 0.58 eV off on average (28% of the gap). That failed our check, as it did no better between like cases than predicting no change. On Si its +1/0 levels were on average 0.31 eV too low (28%), and its 0/−1 levels 0.13 eV too high (12%). On SiC those of a C adatom over a second-layer C, which may not be the measured centre, were 2.01 eV too high (62%). On the hollow site, which was tried afterwards, its +1/0 level was 0.43 eV too low (13%), and its 0/−1 level 0.92 eV too high (28%). Against 46 measured levels of main-group defects in bulk crystals, placed in the middle of such stacks' channels, HSE06 gave a value for 43, and was 0.13 eV off on average (7% of the gap). That missed our marks, but beat predicting no change between like cases. Against 24 measured levels of transition metals placed likewise, HSE06 was 0.18 eV off on average (13% of the gap). That passed our check. Against 9 measured levels in insulators, which are less surely assigned, HSE06 gave a value for 7, and was 0.54 eV off on average (8% of the insulator's calculated gap), mostly too low. That missed our marks, but beat predicting no change between like cases. Against 36 measured valence offsets at insulators, HSE06 was 0.73 eV off on average (36% of their size), mostly too low. That missed our marks, but beat predicting no change between like cases. HSE06's isotropic hyperfine couplings were a median of 22% from 9 measured ones. That missed our marks, but beat predicting no change between like cases. On Al₂O₃ on 4H-SiC(0001): The disorder of so small a cell leaves a built-in field of about 0.9 V/nm in the film, in HSE06, which shifts its levels with depth."], "members": [{"member": "5.9 Å into the 4H-SiC from interface 1, the Si face, (0001), of 4H-SiC under Al₂O₃ (at Si81, which was bonded to four C)", "note": "In HSE06's charge +2, +1 and 0 a neighbouring C has moved into the vacant site and left its own, which makes another defect. So a level between such a charge and another joins two different defects. In charge +2 and +1 the atoms ended in different forms in HSE06 and r²SCAN, so part of their difference is one of structure.", "HSE06": 2.05, "HISS": 2.41, "TASK": 1.82, "r²SCAN": 1.63}, {"member": "3.3 Å into the 4H-SiC from interface 1, the Si face, (0001), of 4H-SiC under Al₂O₃ (at Si117, which was bonded to four C)", "note": "In HSE06 these two charges are never the lowest together. In HSE06's charge +2, +1 and 0 a neighbouring C has moved into the vacant site and left its own, which makes another defect. So a level between such a charge and another joins two different defects.", "HSE06": 2.11, "HISS": 2.45, "TASK": 1.86, "r²SCAN": 1.71}, {"member": "0.8 Å into the 4H-SiC from interface 1, the Si face, (0001), of 4H-SiC under Al₂O₃ (at Si141, which was bonded to three C and one O)", "note": "In HSE06 these two charges are never the lowest together. In HSE06's charge +2, +1 and 0 a neighbouring C has moved into the vacant site and left its own, which makes another defect. So a level between such a charge and another joins two different defects. In HSE06's charge −3 and −4 a neighbouring Al has moved into the vacant site and left its own, which makes another defect. So a level between such a charge and another joins two different defects. In HSE06 these atoms have left their sites in the clean stack, by up to 1.6 Å: in charge −1 and −2, Al197. The energies and levels of such a charge include that rearrangement. In charge 0 the atoms ended in different forms in HSE06 and r²SCAN, so part of their difference is one of structure.", "HSE06": 2.29, "HISS": 2.58, "TASK": 1.93, "r²SCAN": 1.7}], "agreement": {"margin": 0.05, "HISS against HSE06": {"on_each_member's_sign": {"agree": 3, "disagree": 0}, "on_each_pair's_order": {"agree": 2, "disagree": 0, "too_close_to_tell": 1}, "mean_difference": 0.33, "mean_absolute_difference_as_percent_of_the_mean_size": 15.3, "mean_absolute_difference_in_changes_between_members_as_percent_of_their_mean_size": 29.2}, "TASK against HSE06": {"on_each_member's_sign": {"agree": 3, "disagree": 0}, "on_each_pair's_order": {"agree": 2, "disagree": 0, "too_close_to_tell": 1}, "mean_difference": -0.28, "mean_absolute_difference_as_percent_of_the_mean_size": 13.0, "mean_absolute_difference_in_changes_between_members_as_percent_of_their_mean_size": 54.2}, "r²SCAN against HSE06": {"on_each_member's_sign": {"agree": 3, "disagree": 0}, "on_each_pair's_order": {"agree": 2, "disagree": 0, "too_close_to_tell": 1}, "mean_difference": -0.47, "mean_absolute_difference_as_percent_of_the_mean_size": 21.9, "mean_absolute_difference_in_changes_between_members_as_percent_of_their_mean_size": 79.2}}}, {"quantity": "the level +1/−1, in eV over the valence edge of 4H-SiC", "methods_and_checks": ["Plane-wave PAW DFT, with waves that fade out about a cutoff of 510 eV and end at 561, the one k-point (¼, ¼, ¼) and 0.01 eV of Gaussian smearing. The meta-GGA r²SCAN and the screened hybrid HSE06 each relaxed all the atoms, at a fixed lattice. Each cell is a periodic stack of 200 to 350 atoms or so, and a charge's images are corrected for in a model of layered dielectrics. Each charge has the lowest form that a search found near that site with the charge kept at the defect. Where a level lies outside the stack's gap, one of its charges is only metastable, and may lie several eV over a form that gives its carrier to the bands. A layer's band edges are calculated apart, in the same functional on a k-mesh, and lined up by the potential at its inner atoms. They are the bulk material's, and lack a thin layer's confinement, though a monolayer's are those of the lone sheet. A crystal's have r²SCAN's shift from spin–orbit coupling, which nothing else has, and a glass's lie in the tails of its bands. Against 10 measured levels of dangling bonds at Si and SiC under SiO₂, HSE06 was 0.58 eV off on average (28% of the gap). That failed our check, as it did no better between like cases than predicting no change. On Si its +1/0 levels were on average 0.31 eV too low (28%), and its 0/−1 levels 0.13 eV too high (12%). On SiC those of a C adatom over a second-layer C, which may not be the measured centre, were 2.01 eV too high (62%). On the hollow site, which was tried afterwards, its +1/0 level was 0.43 eV too low (13%), and its 0/−1 level 0.92 eV too high (28%). Against 46 measured levels of main-group defects in bulk crystals, placed in the middle of such stacks' channels, HSE06 gave a value for 43, and was 0.13 eV off on average (7% of the gap). That missed our marks, but beat predicting no change between like cases. Against 24 measured levels of transition metals placed likewise, HSE06 was 0.18 eV off on average (13% of the gap). That passed our check. Against 9 measured levels in insulators, which are less surely assigned, HSE06 gave a value for 7, and was 0.54 eV off on average (8% of the insulator's calculated gap), mostly too low. That missed our marks, but beat predicting no change between like cases. Against 36 measured valence offsets at insulators, HSE06 was 0.73 eV off on average (36% of their size), mostly too low. That missed our marks, but beat predicting no change between like cases. HSE06's isotropic hyperfine couplings were a median of 22% from 9 measured ones. That missed our marks, but beat predicting no change between like cases. On Al₂O₃ on 4H-SiC(0001): The disorder of so small a cell leaves a built-in field of about 0.9 V/nm in the film, in HSE06, which shifts its levels with depth."], "members": [{"member": "5.9 Å into the 4H-SiC from interface 1, the Si face, (0001), of 4H-SiC under Al₂O₃ (at Si81, which was bonded to four C)", "note": "In HSE06's charge +2, +1 and 0 a neighbouring C has moved into the vacant site and left its own, which makes another defect. So a level between such a charge and another joins two different defects. In charge +2 and +1 the atoms ended in different forms in HSE06 and r²SCAN, so part of their difference is one of structure.", "HSE06": 2.07, "HISS": 2.2, "TASK": 1.42, "r²SCAN": 1.43}, {"member": "3.3 Å into the 4H-SiC from interface 1, the Si face, (0001), of 4H-SiC under Al₂O₃ (at Si117, which was bonded to four C)", "note": "In HSE06's charge +2, +1 and 0 a neighbouring C has moved into the vacant site and left its own, which makes another defect. So a level between such a charge and another joins two different defects.", "HSE06": 2.11, "HISS": 2.24, "TASK": 1.51, "r²SCAN": 1.46}], "agreement": {"margin": 0.05, "HISS against HSE06": {"on_each_member's_sign": {"agree": 2, "disagree": 0}, "on_each_pair's_order": {"agree": 0, "disagree": 0, "too_close_to_tell": 1}, "mean_difference": 0.13, "mean_absolute_difference_as_percent_of_the_mean_size": 6.2, "mean_absolute_difference_in_changes_between_members_as_percent_of_their_mean_size": null}, "TASK against HSE06": {"on_each_member's_sign": {"agree": 2, "disagree": 0}, "on_each_pair's_order": {"agree": 0, "disagree": 0, "too_close_to_tell": 1}, "mean_difference": -0.625, "mean_absolute_difference_as_percent_of_the_mean_size": 29.9, "mean_absolute_difference_in_changes_between_members_as_percent_of_their_mean_size": null}, "r²SCAN against HSE06": {"on_each_member's_sign": {"agree": 2, "disagree": 0}, "on_each_pair's_order": {"agree": 0, "disagree": 0, "too_close_to_tell": 1}, "mean_difference": -0.645, "mean_absolute_difference_as_percent_of_the_mean_size": 30.9, "mean_absolute_difference_in_changes_between_members_as_percent_of_their_mean_size": null}}}, {"quantity": "the level 0/−1, in eV over the valence edge of 4H-SiC", "methods_and_checks": ["Plane-wave PAW DFT, with waves that fade out about a cutoff of 510 eV and end at 561, the one k-point (¼, ¼, ¼) and 0.01 eV of Gaussian smearing. The meta-GGA r²SCAN and the screened hybrid HSE06 each relaxed all the atoms, at a fixed lattice. Each cell is a periodic stack of 200 to 350 atoms or so, and a charge's images are corrected for in a model of layered dielectrics. Each charge has the lowest form that a search found near that site with the charge kept at the defect. Where a level lies outside the stack's gap, one of its charges is only metastable, and may lie several eV over a form that gives its carrier to the bands. A layer's band edges are calculated apart, in the same functional on a k-mesh, and lined up by the potential at its inner atoms. They are the bulk material's, and lack a thin layer's confinement, though a monolayer's are those of the lone sheet. A crystal's have r²SCAN's shift from spin–orbit coupling, which nothing else has, and a glass's lie in the tails of its bands. Against 10 measured levels of dangling bonds at Si and SiC under SiO₂, HSE06 was 0.58 eV off on average (28% of the gap). That failed our check, as it did no better between like cases than predicting no change. On Si its +1/0 levels were on average 0.31 eV too low (28%), and its 0/−1 levels 0.13 eV too high (12%). On SiC those of a C adatom over a second-layer C, which may not be the measured centre, were 2.01 eV too high (62%). On the hollow site, which was tried afterwards, its +1/0 level was 0.43 eV too low (13%), and its 0/−1 level 0.92 eV too high (28%). Against 46 measured levels of main-group defects in bulk crystals, placed in the middle of such stacks' channels, HSE06 gave a value for 43, and was 0.13 eV off on average (7% of the gap). That missed our marks, but beat predicting no change between like cases. Against 24 measured levels of transition metals placed likewise, HSE06 was 0.18 eV off on average (13% of the gap). That passed our check. Against 9 measured levels in insulators, which are less surely assigned, HSE06 gave a value for 7, and was 0.54 eV off on average (8% of the insulator's calculated gap), mostly too low. That missed our marks, but beat predicting no change between like cases. Against 36 measured valence offsets at insulators, HSE06 was 0.73 eV off on average (36% of their size), mostly too low. That missed our marks, but beat predicting no change between like cases. HSE06's isotropic hyperfine couplings were a median of 22% from 9 measured ones. That missed our marks, but beat predicting no change between like cases. On Al₂O₃ on 4H-SiC(0001): The disorder of so small a cell leaves a built-in field of about 0.9 V/nm in the film, in HSE06, which shifts its levels with depth."], "members": [{"member": "5.9 Å into the 4H-SiC from interface 1, the Si face, (0001), of 4H-SiC under Al₂O₃ (at Si81, which was bonded to four C)", "note": "In HSE06's charge +2, +1 and 0 a neighbouring C has moved into the vacant site and left its own, which makes another defect. So a level between such a charge and another joins two different defects. In charge +2 and +1 the atoms ended in different forms in HSE06 and r²SCAN, so part of their difference is one of structure.", "HSE06": 2.08, "HISS": 1.99, "TASK": 1.02, "r²SCAN": 1.22}, {"member": "3.3 Å into the 4H-SiC from interface 1, the Si face, (0001), of 4H-SiC under Al₂O₃ (at Si117, which was bonded to four C)", "note": "In HSE06 these two charges are never the lowest together. In HSE06's charge +2, +1 and 0 a neighbouring C has moved into the vacant site and left its own, which makes another defect. So a level between such a charge and another joins two different defects.", "HSE06": 2.1, "HISS": 2.03, "TASK": 1.15, "r²SCAN": 1.21}, {"member": "0.8 Å into the 4H-SiC from interface 1, the Si face, (0001), of 4H-SiC under Al₂O₃ (at Si141, which was bonded to three C and one O)", "note": "In HSE06 these two charges are never the lowest together. In HSE06's charge +2, +1 and 0 a neighbouring C has moved into the vacant site and left its own, which makes another defect. So a level between such a charge and another joins two different defects. In HSE06's charge −3 and −4 a neighbouring Al has moved into the vacant site and left its own, which makes another defect. So a level between such a charge and another joins two different defects. In HSE06 these atoms have left their sites in the clean stack, by up to 1.6 Å: in charge −1 and −2, Al197. The energies and levels of such a charge include that rearrangement. In charge 0 the atoms ended in different forms in HSE06 and r²SCAN, so part of their difference is one of structure.", "HSE06": 1.61, "HISS": 1.41, "TASK": 0.52, "r²SCAN": 0.82}], "agreement": {"margin": 0.05, "HISS against HSE06": {"on_each_member's_sign": {"agree": 3, "disagree": 0}, "on_each_pair's_order": {"agree": 2, "disagree": 0, "too_close_to_tell": 1}, "mean_difference": -0.12, "mean_absolute_difference_as_percent_of_the_mean_size": 6.2, "mean_absolute_difference_in_changes_between_members_as_percent_of_their_mean_size": 26.5}, "TASK against HSE06": {"on_each_member's_sign": {"agree": 3, "disagree": 0}, "on_each_pair's_order": {"agree": 2, "disagree": 0, "too_close_to_tell": 1}, "mean_difference": -1.03, "mean_absolute_difference_as_percent_of_the_mean_size": 53.5, "mean_absolute_difference_in_changes_between_members_as_percent_of_their_mean_size": 28.6}, "r²SCAN against HSE06": {"on_each_member's_sign": {"agree": 3, "disagree": 0}, "on_each_pair's_order": {"agree": 2, "disagree": 0, "too_close_to_tell": 1}, "mean_difference": -0.847, "mean_absolute_difference_as_percent_of_the_mean_size": 43.9, "mean_absolute_difference_in_changes_between_members_as_percent_of_their_mean_size": 20.4}}}, {"quantity": "the level −1/−2, in eV over the valence edge of 4H-SiC", "methods_and_checks": ["Plane-wave PAW DFT, with waves that fade out about a cutoff of 510 eV and end at 561, the one k-point (¼, ¼, ¼) and 0.01 eV of Gaussian smearing. The meta-GGA r²SCAN and the screened hybrid HSE06 each relaxed all the atoms, at a fixed lattice. Each cell is a periodic stack of 200 to 350 atoms or so, and a charge's images are corrected for in a model of layered dielectrics. Each charge has the lowest form that a search found near that site with the charge kept at the defect. Where a level lies outside the stack's gap, one of its charges is only metastable, and may lie several eV over a form that gives its carrier to the bands. A layer's band edges are calculated apart, in the same functional on a k-mesh, and lined up by the potential at its inner atoms. They are the bulk material's, and lack a thin layer's confinement, though a monolayer's are those of the lone sheet. A crystal's have r²SCAN's shift from spin–orbit coupling, which nothing else has, and a glass's lie in the tails of its bands. Against 10 measured levels of dangling bonds at Si and SiC under SiO₂, HSE06 was 0.58 eV off on average (28% of the gap). That failed our check, as it did no better between like cases than predicting no change. On Si its +1/0 levels were on average 0.31 eV too low (28%), and its 0/−1 levels 0.13 eV too high (12%). On SiC those of a C adatom over a second-layer C, which may not be the measured centre, were 2.01 eV too high (62%). On the hollow site, which was tried afterwards, its +1/0 level was 0.43 eV too low (13%), and its 0/−1 level 0.92 eV too high (28%). Against 46 measured levels of main-group defects in bulk crystals, placed in the middle of such stacks' channels, HSE06 gave a value for 43, and was 0.13 eV off on average (7% of the gap). That missed our marks, but beat predicting no change between like cases. Against 24 measured levels of transition metals placed likewise, HSE06 was 0.18 eV off on average (13% of the gap). That passed our check. Against 9 measured levels in insulators, which are less surely assigned, HSE06 gave a value for 7, and was 0.54 eV off on average (8% of the insulator's calculated gap), mostly too low. That missed our marks, but beat predicting no change between like cases. Against 36 measured valence offsets at insulators, HSE06 was 0.73 eV off on average (36% of their size), mostly too low. That missed our marks, but beat predicting no change between like cases. HSE06's isotropic hyperfine couplings were a median of 22% from 9 measured ones. That missed our marks, but beat predicting no change between like cases. On Al₂O₃ on 4H-SiC(0001): The disorder of so small a cell leaves a built-in field of about 0.9 V/nm in the film, in HSE06, which shifts its levels with depth."], "members": [{"member": "5.9 Å into the 4H-SiC from interface 1, the Si face, (0001), of 4H-SiC under Al₂O₃ (at Si81, which was bonded to four C)", "note": "In HSE06's charge +2, +1 and 0 a neighbouring C has moved into the vacant site and left its own, which makes another defect. So a level between such a charge and another joins two different defects. In charge +2 and +1 the atoms ended in different forms in HSE06 and r²SCAN, so part of their difference is one of structure.", "HSE06": 2.42, "HISS": 2.83, "TASK": 2.0, "r²SCAN": 2.03}, {"member": "3.3 Å into the 4H-SiC from interface 1, the Si face, (0001), of 4H-SiC under Al₂O₃ (at Si117, which was bonded to four C)", "note": "In HSE06's charge +2, +1 and 0 a neighbouring C has moved into the vacant site and left its own, which makes another defect. So a level between such a charge and another joins two different defects.", "HSE06": 2.23, "HISS": 2.72, "TASK": 1.86, "r²SCAN": 1.85}, {"member": "0.8 Å into the 4H-SiC from interface 1, the Si face, (0001), of 4H-SiC under Al₂O₃ (at Si141, which was bonded to three C and one O)", "note": "In HSE06 these two charges are never the lowest together. In HSE06's charge +2, +1 and 0 a neighbouring C has moved into the vacant site and left its own, which makes another defect. So a level between such a charge and another joins two different defects. In HSE06's charge −3 and −4 a neighbouring Al has moved into the vacant site and left its own, which makes another defect. So a level between such a charge and another joins two different defects. In HSE06 these atoms have left their sites in the clean stack, by up to 1.6 Å: in charge −1 and −2, Al197. The energies and levels of such a charge include that rearrangement. In charge 0 the atoms ended in different forms in HSE06 and r²SCAN, so part of their difference is one of structure.", "HSE06": 1.79, "HISS": 2.32, "TASK": 1.34, "r²SCAN": 1.39}], "agreement": {"margin": 0.05, "HISS against HSE06": {"on_each_member's_sign": {"agree": 3, "disagree": 0}, "on_each_pair's_order": {"agree": 3, "disagree": 0}, "mean_difference": 0.477, "mean_absolute_difference_as_percent_of_the_mean_size": 22.2, "mean_absolute_difference_in_changes_between_members_as_percent_of_their_mean_size": 19.0}, "TASK against HSE06": {"on_each_member's_sign": {"agree": 3, "disagree": 0}, "on_each_pair's_order": {"agree": 3, "disagree": 0}, "mean_difference": -0.413, "mean_absolute_difference_as_percent_of_the_mean_size": 19.3, "mean_absolute_difference_in_changes_between_members_as_percent_of_their_mean_size": 12.7}, "r²SCAN against HSE06": {"on_each_member's_sign": {"agree": 3, "disagree": 0}, "on_each_pair's_order": {"agree": 3, "disagree": 0}, "mean_difference": -0.39, "mean_absolute_difference_as_percent_of_the_mean_size": 18.2, "mean_absolute_difference_in_changes_between_members_as_percent_of_their_mean_size": 3.2}}}, {"quantity": "the level −2/−3, in eV over the valence edge of 4H-SiC", "methods_and_checks": ["Plane-wave PAW DFT, with waves that fade out about a cutoff of 510 eV and end at 561, the one k-point (¼, ¼, ¼) and 0.01 eV of Gaussian smearing. The meta-GGA r²SCAN and the screened hybrid HSE06 each relaxed all the atoms, at a fixed lattice. Each cell is a periodic stack of 200 to 350 atoms or so, and a charge's images are corrected for in a model of layered dielectrics. Each charge has the lowest form that a search found near that site with the charge kept at the defect. Where a level lies outside the stack's gap, one of its charges is only metastable, and may lie several eV over a form that gives its carrier to the bands. A layer's band edges are calculated apart, in the same functional on a k-mesh, and lined up by the potential at its inner atoms. They are the bulk material's, and lack a thin layer's confinement, though a monolayer's are those of the lone sheet. A crystal's have r²SCAN's shift from spin–orbit coupling, which nothing else has, and a glass's lie in the tails of its bands. Against 10 measured levels of dangling bonds at Si and SiC under SiO₂, HSE06 was 0.58 eV off on average (28% of the gap). That failed our check, as it did no better between like cases than predicting no change. On Si its +1/0 levels were on average 0.31 eV too low (28%), and its 0/−1 levels 0.13 eV too high (12%). On SiC those of a C adatom over a second-layer C, which may not be the measured centre, were 2.01 eV too high (62%). On the hollow site, which was tried afterwards, its +1/0 level was 0.43 eV too low (13%), and its 0/−1 level 0.92 eV too high (28%). Against 46 measured levels of main-group defects in bulk crystals, placed in the middle of such stacks' channels, HSE06 gave a value for 43, and was 0.13 eV off on average (7% of the gap). That missed our marks, but beat predicting no change between like cases. Against 24 measured levels of transition metals placed likewise, HSE06 was 0.18 eV off on average (13% of the gap). That passed our check. Against 9 measured levels in insulators, which are less surely assigned, HSE06 gave a value for 7, and was 0.54 eV off on average (8% of the insulator's calculated gap), mostly too low. That missed our marks, but beat predicting no change between like cases. Against 36 measured valence offsets at insulators, HSE06 was 0.73 eV off on average (36% of their size), mostly too low. That missed our marks, but beat predicting no change between like cases. HSE06's isotropic hyperfine couplings were a median of 22% from 9 measured ones. That missed our marks, but beat predicting no change between like cases. On Al₂O₃ on 4H-SiC(0001): The disorder of so small a cell leaves a built-in field of about 0.9 V/nm in the film, in HSE06, which shifts its levels with depth."], "members": [{"member": "5.9 Å into the 4H-SiC from interface 1, the Si face, (0001), of 4H-SiC under Al₂O₃ (at Si81, which was bonded to four C)", "note": "In HSE06's charge +2, +1 and 0 a neighbouring C has moved into the vacant site and left its own, which makes another defect. So a level between such a charge and another joins two different defects. In charge +2 and +1 the atoms ended in different forms in HSE06 and r²SCAN, so part of their difference is one of structure.", "HSE06": 2.7, "HISS": 3.14, "TASK": 2.34, "r²SCAN": 2.34}, {"member": "3.3 Å into the 4H-SiC from interface 1, the Si face, (0001), of 4H-SiC under Al₂O₃ (at Si117, which was bonded to four C)", "note": "In HSE06's charge +2, +1 and 0 a neighbouring C has moved into the vacant site and left its own, which makes another defect. So a level between such a charge and another joins two different defects.", "HSE06": 2.74, "HISS": 3.13, "TASK": 2.37, "r²SCAN": 2.38}, {"member": "0.8 Å into the 4H-SiC from interface 1, the Si face, (0001), of 4H-SiC under Al₂O₃ (at Si141, which was bonded to three C and one O)", "note": "In HSE06 these two charges are never the lowest together. In HSE06's charge +2, +1 and 0 a neighbouring C has moved into the vacant site and left its own, which makes another defect. So a level between such a charge and another joins two different defects. In HSE06's charge −3 and −4 a neighbouring Al has moved into the vacant site and left its own, which makes another defect. So a level between such a charge and another joins two different defects. In HSE06 these atoms have left their sites in the clean stack, by up to 1.6 Å: in charge −1 and −2, Al197. The energies and levels of such a charge include that rearrangement. In charge 0 the atoms ended in different forms in HSE06 and r²SCAN, so part of their difference is one of structure.", "HSE06": 1.08, "HISS": 1.7, "TASK": 0.82, "r²SCAN": 0.82}], "agreement": {"margin": 0.05, "HISS against HSE06": {"on_each_member's_sign": {"agree": 3, "disagree": 0}, "on_each_pair's_order": {"agree": 2, "disagree": 0, "too_close_to_tell": 1}, "mean_difference": 0.483, "mean_absolute_difference_as_percent_of_the_mean_size": 22.2, "mean_absolute_difference_in_changes_between_members_as_percent_of_their_mean_size": 13.9}, "TASK against HSE06": {"on_each_member's_sign": {"agree": 3, "disagree": 0}, "on_each_pair's_order": {"agree": 2, "disagree": 0, "too_close_to_tell": 1}, "mean_difference": -0.33, "mean_absolute_difference_as_percent_of_the_mean_size": 15.2, "mean_absolute_difference_in_changes_between_members_as_percent_of_their_mean_size": 6.6}, "r²SCAN against HSE06": {"on_each_member's_sign": {"agree": 3, "disagree": 0}, "on_each_pair's_order": {"agree": 2, "disagree": 0, "too_close_to_tell": 1}, "mean_difference": -0.327, "mean_absolute_difference_as_percent_of_the_mean_size": 15.0, "mean_absolute_difference_in_changes_between_members_as_percent_of_their_mean_size": 6.0}}}, {"quantity": "the level −3/−4, in eV over the valence edge of 4H-SiC", "methods_and_checks": ["Plane-wave PAW DFT, with waves that fade out about a cutoff of 510 eV and end at 561, the one k-point (¼, ¼, ¼) and 0.01 eV of Gaussian smearing. The meta-GGA r²SCAN and the screened hybrid HSE06 each relaxed all the atoms, at a fixed lattice. Each cell is a periodic stack of 200 to 350 atoms or so, and a charge's images are corrected for in a model of layered dielectrics. Each charge has the lowest form that a search found near that site with the charge kept at the defect. Where a level lies outside the stack's gap, one of its charges is only metastable, and may lie several eV over a form that gives its carrier to the bands. A layer's band edges are calculated apart, in the same functional on a k-mesh, and lined up by the potential at its inner atoms. They are the bulk material's, and lack a thin layer's confinement, though a monolayer's are those of the lone sheet. A crystal's have r²SCAN's shift from spin–orbit coupling, which nothing else has, and a glass's lie in the tails of its bands. Against 10 measured levels of dangling bonds at Si and SiC under SiO₂, HSE06 was 0.58 eV off on average (28% of the gap). That failed our check, as it did no better between like cases than predicting no change. On Si its +1/0 levels were on average 0.31 eV too low (28%), and its 0/−1 levels 0.13 eV too high (12%). On SiC those of a C adatom over a second-layer C, which may not be the measured centre, were 2.01 eV too high (62%). On the hollow site, which was tried afterwards, its +1/0 level was 0.43 eV too low (13%), and its 0/−1 level 0.92 eV too high (28%). Against 46 measured levels of main-group defects in bulk crystals, placed in the middle of such stacks' channels, HSE06 gave a value for 43, and was 0.13 eV off on average (7% of the gap). That missed our marks, but beat predicting no change between like cases. Against 24 measured levels of transition metals placed likewise, HSE06 was 0.18 eV off on average (13% of the gap). That passed our check. Against 9 measured levels in insulators, which are less surely assigned, HSE06 gave a value for 7, and was 0.54 eV off on average (8% of the insulator's calculated gap), mostly too low. That missed our marks, but beat predicting no change between like cases. Against 36 measured valence offsets at insulators, HSE06 was 0.73 eV off on average (36% of their size), mostly too low. That missed our marks, but beat predicting no change between like cases. HSE06's isotropic hyperfine couplings were a median of 22% from 9 measured ones. That missed our marks, but beat predicting no change between like cases. On Al₂O₃ on 4H-SiC(0001): The disorder of so small a cell leaves a built-in field of about 0.9 V/nm in the film, in HSE06, which shifts its levels with depth."], "members": [{"member": "5.9 Å into the 4H-SiC from interface 1, the Si face, (0001), of 4H-SiC under Al₂O₃ (at Si81, which was bonded to four C)", "note": "In HSE06's charge +2, +1 and 0 a neighbouring C has moved into the vacant site and left its own, which makes another defect. So a level between such a charge and another joins two different defects. In charge +2 and +1 the atoms ended in different forms in HSE06 and r²SCAN, so part of their difference is one of structure.", "HSE06": 3.17, "HISS": 3.64, "TASK": 2.84, "r²SCAN": 2.82}, {"member": "3.3 Å into the 4H-SiC from interface 1, the Si face, (0001), of 4H-SiC under Al₂O₃ (at Si117, which was bonded to four C)", "note": "In HSE06's charge +2, +1 and 0 a neighbouring C has moved into the vacant site and left its own, which makes another defect. So a level between such a charge and another joins two different defects.", "HSE06": 3.27, "HISS": 3.76, "TASK": 2.93, "r²SCAN": 2.9}, {"member": "0.8 Å into the 4H-SiC from interface 1, the Si face, (0001), of 4H-SiC under Al₂O₃ (at Si141, which was bonded to three C and one O)", "note": "In HSE06 these two charges are never the lowest together. In HSE06's charge +2, +1 and 0 a neighbouring C has moved into the vacant site and left its own, which makes another defect. So a level between such a charge and another joins two different defects. In HSE06's charge −3 and −4 a neighbouring Al has moved into the vacant site and left its own, which makes another defect. So a level between such a charge and another joins two different defects. In HSE06 these atoms have left their sites in the clean stack, by up to 1.6 Å: in charge −1 and −2, Al197. The energies and levels of such a charge include that rearrangement. In charge 0 the atoms ended in different forms in HSE06 and r²SCAN, so part of their difference is one of structure.", "HSE06": 1.37, "HISS": 1.54, "TASK": 1.05, "r²SCAN": 1.14}], "agreement": {"margin": 0.05, "HISS against HSE06": {"on_each_member's_sign": {"agree": 3, "disagree": 0}, "on_each_pair's_order": {"agree": 3, "disagree": 0}, "mean_difference": 0.377, "mean_absolute_difference_as_percent_of_the_mean_size": 14.5, "mean_absolute_difference_in_changes_between_members_as_percent_of_their_mean_size": 16.8}, "TASK against HSE06": {"on_each_member's_sign": {"agree": 3, "disagree": 0}, "on_each_pair's_order": {"agree": 3, "disagree": 0}, "mean_difference": -0.33, "mean_absolute_difference_as_percent_of_the_mean_size": 12.7, "mean_absolute_difference_in_changes_between_members_as_percent_of_their_mean_size": 1.1}, "r²SCAN against HSE06": {"on_each_member's_sign": {"agree": 3, "disagree": 0}, "on_each_pair's_order": {"agree": 3, "disagree": 0}, "mean_difference": -0.317, "mean_absolute_difference_as_percent_of_the_mean_size": 12.2, "mean_absolute_difference_in_changes_between_members_as_percent_of_their_mean_size": 7.4}}}, {"quantity": "the formation energy of charge +2, in eV, with atoms exchanged with their elements and the Fermi level at the valence edge of 4H-SiC", "methods_and_checks": ["Plane-wave PAW DFT, with waves that fade out about a cutoff of 510 eV and end at 561, the one k-point (¼, ¼, ¼) and 0.01 eV of Gaussian smearing. The meta-GGA r²SCAN and the screened hybrid HSE06 each relaxed all the atoms, at a fixed lattice. Each cell is a periodic stack of 200 to 350 atoms or so, and a charge's images are corrected for in a model of layered dielectrics. Each charge has the lowest form that a search found near that site with the charge kept at the defect. Where a level lies outside the stack's gap, one of its charges is only metastable, and may lie several eV over a form that gives its carrier to the bands. A layer's band edges are calculated apart, in the same functional on a k-mesh, and lined up by the potential at its inner atoms. They are the bulk material's, and lack a thin layer's confinement, though a monolayer's are those of the lone sheet. A crystal's have r²SCAN's shift from spin–orbit coupling, which nothing else has, and a glass's lie in the tails of its bands. Against 10 measured levels of dangling bonds at Si and SiC under SiO₂, HSE06 was 0.58 eV off on average (28% of the gap). That failed our check, as it did no better between like cases than predicting no change. On Si its +1/0 levels were on average 0.31 eV too low (28%), and its 0/−1 levels 0.13 eV too high (12%). On SiC those of a C adatom over a second-layer C, which may not be the measured centre, were 2.01 eV too high (62%). On the hollow site, which was tried afterwards, its +1/0 level was 0.43 eV too low (13%), and its 0/−1 level 0.92 eV too high (28%). Against 46 measured levels of main-group defects in bulk crystals, placed in the middle of such stacks' channels, HSE06 gave a value for 43, and was 0.13 eV off on average (7% of the gap). That missed our marks, but beat predicting no change between like cases. Against 24 measured levels of transition metals placed likewise, HSE06 was 0.18 eV off on average (13% of the gap). That passed our check. Against 9 measured levels in insulators, which are less surely assigned, HSE06 gave a value for 7, and was 0.54 eV off on average (8% of the insulator's calculated gap), mostly too low. That missed our marks, but beat predicting no change between like cases. Against 36 measured valence offsets at insulators, HSE06 was 0.73 eV off on average (36% of their size), mostly too low. That missed our marks, but beat predicting no change between like cases. HSE06's isotropic hyperfine couplings were a median of 22% from 9 measured ones. That missed our marks, but beat predicting no change between like cases. On Al₂O₃ on 4H-SiC(0001): The disorder of so small a cell leaves a built-in field of about 0.9 V/nm in the film, in HSE06, which shifts its levels with depth."], "members": [{"member": "5.9 Å into the 4H-SiC from interface 1, the Si face, (0001), of 4H-SiC under Al₂O₃ (at Si81, which was bonded to four C)", "note": "In HSE06's charge +2, +1 and 0 a neighbouring C has moved into the vacant site and left its own, which makes another defect. So a level between such a charge and another joins two different defects. In charge +2 and +1 the atoms ended in different forms in HSE06 and r²SCAN, so part of their difference is one of structure.", "HSE06": 4.03, "HISS": 4.09, "r²SCAN": 4.76}, {"member": "3.3 Å into the 4H-SiC from interface 1, the Si face, (0001), of 4H-SiC under Al₂O₃ (at Si117, which was bonded to four C)", "note": "In HSE06's charge +2, +1 and 0 a neighbouring C has moved into the vacant site and left its own, which makes another defect. So a level between such a charge and another joins two different defects.", "HSE06": 3.9, "HISS": 3.95, "r²SCAN": 4.65}, {"member": "0.8 Å into the 4H-SiC from interface 1, the Si face, (0001), of 4H-SiC under Al₂O₃ (at Si141, which was bonded to three C and one O)", "note": "In HSE06's charge +2, +1 and 0 a neighbouring C has moved into the vacant site and left its own, which makes another defect. So a level between such a charge and another joins two different defects. In HSE06's charge −3 and −4 a neighbouring Al has moved into the vacant site and left its own, which makes another defect. So a level between such a charge and another joins two different defects. In HSE06 these atoms have left their sites in the clean stack, by up to 1.6 Å: in charge −1 and −2, Al197. The energies and levels of such a charge include that rearrangement. In charge 0 the atoms ended in different forms in HSE06 and r²SCAN, so part of their difference is one of structure.", "HSE06": 3.9, "HISS": 3.88, "r²SCAN": 4.84}], "agreement": {"margin": 0.05, "all methods": {"on_each_member's_sign": {"agree": 3, "disagree": 0}, "on_each_pair's_order": {"agree": 1, "disagree": 2}}, "HISS against HSE06": {"on_each_member's_sign": {"agree": 3, "disagree": 0}, "on_each_pair's_order": {"agree": 2, "disagree": 0, "too_close_to_tell": 1}, "mean_difference": 0.03, "mean_absolute_difference_as_percent_of_the_mean_size": 1.1, "mean_absolute_difference_in_changes_between_members_as_percent_of_their_mean_size": 61.5}, "r²SCAN against HSE06": {"on_each_member's_sign": {"agree": 3, "disagree": 0}, "on_each_pair's_order": {"agree": 1, "disagree": 1, "too_close_to_tell": 1}, "mean_difference": 0.807, "mean_absolute_difference_as_percent_of_the_mean_size": 20.5, "mean_absolute_difference_in_changes_between_members_as_percent_of_their_mean_size": 161.5}}}, {"quantity": "the formation energy of charge +1, in eV, with atoms exchanged with their elements and the Fermi level at the valence edge of 4H-SiC", "methods_and_checks": ["Plane-wave PAW DFT, with waves that fade out about a cutoff of 510 eV and end at 561, the one k-point (¼, ¼, ¼) and 0.01 eV of Gaussian smearing. The meta-GGA r²SCAN and the screened hybrid HSE06 each relaxed all the atoms, at a fixed lattice. Each cell is a periodic stack of 200 to 350 atoms or so, and a charge's images are corrected for in a model of layered dielectrics. Each charge has the lowest form that a search found near that site with the charge kept at the defect. Where a level lies outside the stack's gap, one of its charges is only metastable, and may lie several eV over a form that gives its carrier to the bands. A layer's band edges are calculated apart, in the same functional on a k-mesh, and lined up by the potential at its inner atoms. They are the bulk material's, and lack a thin layer's confinement, though a monolayer's are those of the lone sheet. A crystal's have r²SCAN's shift from spin–orbit coupling, which nothing else has, and a glass's lie in the tails of its bands. Against 10 measured levels of dangling bonds at Si and SiC under SiO₂, HSE06 was 0.58 eV off on average (28% of the gap). That failed our check, as it did no better between like cases than predicting no change. On Si its +1/0 levels were on average 0.31 eV too low (28%), and its 0/−1 levels 0.13 eV too high (12%). On SiC those of a C adatom over a second-layer C, which may not be the measured centre, were 2.01 eV too high (62%). On the hollow site, which was tried afterwards, its +1/0 level was 0.43 eV too low (13%), and its 0/−1 level 0.92 eV too high (28%). Against 46 measured levels of main-group defects in bulk crystals, placed in the middle of such stacks' channels, HSE06 gave a value for 43, and was 0.13 eV off on average (7% of the gap). That missed our marks, but beat predicting no change between like cases. Against 24 measured levels of transition metals placed likewise, HSE06 was 0.18 eV off on average (13% of the gap). That passed our check. Against 9 measured levels in insulators, which are less surely assigned, HSE06 gave a value for 7, and was 0.54 eV off on average (8% of the insulator's calculated gap), mostly too low. That missed our marks, but beat predicting no change between like cases. Against 36 measured valence offsets at insulators, HSE06 was 0.73 eV off on average (36% of their size), mostly too low. That missed our marks, but beat predicting no change between like cases. HSE06's isotropic hyperfine couplings were a median of 22% from 9 measured ones. That missed our marks, but beat predicting no change between like cases. On Al₂O₃ on 4H-SiC(0001): The disorder of so small a cell leaves a built-in field of about 0.9 V/nm in the film, in HSE06, which shifts its levels with depth."], "members": [{"member": "5.9 Å into the 4H-SiC from interface 1, the Si face, (0001), of 4H-SiC under Al₂O₃ (at Si81, which was bonded to four C)", "note": "In HSE06's charge +2, +1 and 0 a neighbouring C has moved into the vacant site and left its own, which makes another defect. So a level between such a charge and another joins two different defects. In charge +2 and +1 the atoms ended in different forms in HSE06 and r²SCAN, so part of their difference is one of structure.", "HSE06": 5.39, "HISS": 5.65, "r²SCAN": 5.74}, {"member": "3.3 Å into the 4H-SiC from interface 1, the Si face, (0001), of 4H-SiC under Al₂O₃ (at Si117, which was bonded to four C)", "note": "In HSE06's charge +2, +1 and 0 a neighbouring C has moved into the vacant site and left its own, which makes another defect. So a level between such a charge and another joins two different defects.", "HSE06": 5.29, "HISS": 5.53, "r²SCAN": 5.65}, {"member": "0.8 Å into the 4H-SiC from interface 1, the Si face, (0001), of 4H-SiC under Al₂O₃ (at Si141, which was bonded to three C and one O)", "note": "In HSE06's charge +2, +1 and 0 a neighbouring C has moved into the vacant site and left its own, which makes another defect. So a level between such a charge and another joins two different defects. In HSE06's charge −3 and −4 a neighbouring Al has moved into the vacant site and left its own, which makes another defect. So a level between such a charge and another joins two different defects. In HSE06 these atoms have left their sites in the clean stack, by up to 1.6 Å: in charge −1 and −2, Al197. The energies and levels of such a charge include that rearrangement. In charge 0 the atoms ended in different forms in HSE06 and r²SCAN, so part of their difference is one of structure.", "HSE06": 5.87, "HISS": 6.11, "r²SCAN": 6.41}], "agreement": {"margin": 0.05, "all methods": {"on_each_member's_sign": {"agree": 3, "disagree": 0}, "on_each_pair's_order": {"agree": 3, "disagree": 0}}, "HISS against HSE06": {"on_each_member's_sign": {"agree": 3, "disagree": 0}, "on_each_pair's_order": {"agree": 3, "disagree": 0}, "mean_difference": 0.247, "mean_absolute_difference_as_percent_of_the_mean_size": 4.5, "mean_absolute_difference_in_changes_between_members_as_percent_of_their_mean_size": 3.4}, "r²SCAN against HSE06": {"on_each_member's_sign": {"agree": 3, "disagree": 0}, "on_each_pair's_order": {"agree": 3, "disagree": 0}, "mean_difference": 0.417, "mean_absolute_difference_as_percent_of_the_mean_size": 7.6, "mean_absolute_difference_in_changes_between_members_as_percent_of_their_mean_size": 32.8}}}, {"quantity": "the formation energy of charge 0, in eV, with atoms exchanged with their elements", "methods_and_checks": ["Plane-wave PAW DFT, with waves that fade out about a cutoff of 510 eV and end at 561, the one k-point (¼, ¼, ¼) and 0.01 eV of Gaussian smearing. The meta-GGA r²SCAN and the screened hybrid HSE06 each relaxed all the atoms, at a fixed lattice. Each cell is a periodic stack of 200 to 350 atoms or so, and a charge's images are corrected for in a model of layered dielectrics. Each charge has the lowest form that a search found near that site with the charge kept at the defect. Where a level lies outside the stack's gap, one of its charges is only metastable, and may lie several eV over a form that gives its carrier to the bands. A layer's band edges are calculated apart, in the same functional on a k-mesh, and lined up by the potential at its inner atoms. They are the bulk material's, and lack a thin layer's confinement, though a monolayer's are those of the lone sheet. A crystal's have r²SCAN's shift from spin–orbit coupling, which nothing else has, and a glass's lie in the tails of its bands. Against 10 measured levels of dangling bonds at Si and SiC under SiO₂, HSE06 was 0.58 eV off on average (28% of the gap). That failed our check, as it did no better between like cases than predicting no change. On Si its +1/0 levels were on average 0.31 eV too low (28%), and its 0/−1 levels 0.13 eV too high (12%). On SiC those of a C adatom over a second-layer C, which may not be the measured centre, were 2.01 eV too high (62%). On the hollow site, which was tried afterwards, its +1/0 level was 0.43 eV too low (13%), and its 0/−1 level 0.92 eV too high (28%). Against 46 measured levels of main-group defects in bulk crystals, placed in the middle of such stacks' channels, HSE06 gave a value for 43, and was 0.13 eV off on average (7% of the gap). That missed our marks, but beat predicting no change between like cases. Against 24 measured levels of transition metals placed likewise, HSE06 was 0.18 eV off on average (13% of the gap). That passed our check. Against 9 measured levels in insulators, which are less surely assigned, HSE06 gave a value for 7, and was 0.54 eV off on average (8% of the insulator's calculated gap), mostly too low. That missed our marks, but beat predicting no change between like cases. Against 36 measured valence offsets at insulators, HSE06 was 0.73 eV off on average (36% of their size), mostly too low. That missed our marks, but beat predicting no change between like cases. HSE06's isotropic hyperfine couplings were a median of 22% from 9 measured ones. That missed our marks, but beat predicting no change between like cases. On Al₂O₃ on 4H-SiC(0001): The disorder of so small a cell leaves a built-in field of about 0.9 V/nm in the film, in HSE06, which shifts its levels with depth."], "members": [{"member": "5.9 Å into the 4H-SiC from interface 1, the Si face, (0001), of 4H-SiC under Al₂O₃ (at Si81, which was bonded to four C)", "note": "In HSE06's charge +2, +1 and 0 a neighbouring C has moved into the vacant site and left its own, which makes another defect. So a level between such a charge and another joins two different defects. In charge +2 and +1 the atoms ended in different forms in HSE06 and r²SCAN, so part of their difference is one of structure.", "HSE06": 7.44, "HISS": 8.06, "r²SCAN": 7.37}, {"member": "3.3 Å into the 4H-SiC from interface 1, the Si face, (0001), of 4H-SiC under Al₂O₃ (at Si117, which was bonded to four C)", "note": "In HSE06's charge +2, +1 and 0 a neighbouring C has moved into the vacant site and left its own, which makes another defect. So a level between such a charge and another joins two different defects.", "HSE06": 7.4, "HISS": 7.98, "r²SCAN": 7.36}, {"member": "0.8 Å into the 4H-SiC from interface 1, the Si face, (0001), of 4H-SiC under Al₂O₃ (at Si141, which was bonded to three C and one O)", "note": "In HSE06's charge +2, +1 and 0 a neighbouring C has moved into the vacant site and left its own, which makes another defect. So a level between such a charge and another joins two different defects. In HSE06's charge −3 and −4 a neighbouring Al has moved into the vacant site and left its own, which makes another defect. So a level between such a charge and another joins two different defects. In HSE06 these atoms have left their sites in the clean stack, by up to 1.6 Å: in charge −1 and −2, Al197. The energies and levels of such a charge include that rearrangement. In charge 0 the atoms ended in different forms in HSE06 and r²SCAN, so part of their difference is one of structure.", "HSE06": 8.16, "HISS": 8.7, "r²SCAN": 8.1}], "agreement": {"margin": 0.05, "all methods": {"on_each_member's_sign": {"agree": 3, "disagree": 0}, "on_each_pair's_order": {"agree": 2, "disagree": 0, "too_close_to_tell": 1}}, "HISS against HSE06": {"on_each_member's_sign": {"agree": 3, "disagree": 0}, "on_each_pair's_order": {"agree": 2, "disagree": 0, "too_close_to_tell": 1}, "mean_difference": 0.58, "mean_absolute_difference_as_percent_of_the_mean_size": 7.6, "mean_absolute_difference_in_changes_between_members_as_percent_of_their_mean_size": 10.5}, "r²SCAN against HSE06": {"on_each_member's_sign": {"agree": 3, "disagree": 0}, "on_each_pair's_order": {"agree": 2, "disagree": 0, "too_close_to_tell": 1}, "mean_difference": -0.0567, "mean_absolute_difference_as_percent_of_the_mean_size": 0.7, "mean_absolute_difference_in_changes_between_members_as_percent_of_their_mean_size": 3.9}}}, {"quantity": "the formation energy of charge −1, in eV, with atoms exchanged with their elements and the Fermi level at the valence edge of 4H-SiC", "methods_and_checks": ["Plane-wave PAW DFT, with waves that fade out about a cutoff of 510 eV and end at 561, the one k-point (¼, ¼, ¼) and 0.01 eV of Gaussian smearing. The meta-GGA r²SCAN and the screened hybrid HSE06 each relaxed all the atoms, at a fixed lattice. Each cell is a periodic stack of 200 to 350 atoms or so, and a charge's images are corrected for in a model of layered dielectrics. Each charge has the lowest form that a search found near that site with the charge kept at the defect. Where a level lies outside the stack's gap, one of its charges is only metastable, and may lie several eV over a form that gives its carrier to the bands. A layer's band edges are calculated apart, in the same functional on a k-mesh, and lined up by the potential at its inner atoms. They are the bulk material's, and lack a thin layer's confinement, though a monolayer's are those of the lone sheet. A crystal's have r²SCAN's shift from spin–orbit coupling, which nothing else has, and a glass's lie in the tails of its bands. Against 10 measured levels of dangling bonds at Si and SiC under SiO₂, HSE06 was 0.58 eV off on average (28% of the gap). That failed our check, as it did no better between like cases than predicting no change. On Si its +1/0 levels were on average 0.31 eV too low (28%), and its 0/−1 levels 0.13 eV too high (12%). On SiC those of a C adatom over a second-layer C, which may not be the measured centre, were 2.01 eV too high (62%). On the hollow site, which was tried afterwards, its +1/0 level was 0.43 eV too low (13%), and its 0/−1 level 0.92 eV too high (28%). Against 46 measured levels of main-group defects in bulk crystals, placed in the middle of such stacks' channels, HSE06 gave a value for 43, and was 0.13 eV off on average (7% of the gap). That missed our marks, but beat predicting no change between like cases. Against 24 measured levels of transition metals placed likewise, HSE06 was 0.18 eV off on average (13% of the gap). That passed our check. Against 9 measured levels in insulators, which are less surely assigned, HSE06 gave a value for 7, and was 0.54 eV off on average (8% of the insulator's calculated gap), mostly too low. That missed our marks, but beat predicting no change between like cases. Against 36 measured valence offsets at insulators, HSE06 was 0.73 eV off on average (36% of their size), mostly too low. That missed our marks, but beat predicting no change between like cases. HSE06's isotropic hyperfine couplings were a median of 22% from 9 measured ones. That missed our marks, but beat predicting no change between like cases. On Al₂O₃ on 4H-SiC(0001): The disorder of so small a cell leaves a built-in field of about 0.9 V/nm in the film, in HSE06, which shifts its levels with depth."], "members": [{"member": "5.9 Å into the 4H-SiC from interface 1, the Si face, (0001), of 4H-SiC under Al₂O₃ (at Si81, which was bonded to four C)", "note": "In HSE06's charge +2, +1 and 0 a neighbouring C has moved into the vacant site and left its own, which makes another defect. So a level between such a charge and another joins two different defects. In charge +2 and +1 the atoms ended in different forms in HSE06 and r²SCAN, so part of their difference is one of structure.", "HSE06": 9.53, "HISS": 10.04, "r²SCAN": 8.59}, {"member": "3.3 Å into the 4H-SiC from interface 1, the Si face, (0001), of 4H-SiC under Al₂O₃ (at Si117, which was bonded to four C)", "note": "In HSE06's charge +2, +1 and 0 a neighbouring C has moved into the vacant site and left its own, which makes another defect. So a level between such a charge and another joins two different defects.", "HSE06": 9.5, "HISS": 10.0, "r²SCAN": 8.57}, {"member": "0.8 Å into the 4H-SiC from interface 1, the Si face, (0001), of 4H-SiC under Al₂O₃ (at Si141, which was bonded to three C and one O)", "note": "In HSE06's charge +2, +1 and 0 a neighbouring C has moved into the vacant site and left its own, which makes another defect. So a level between such a charge and another joins two different defects. In HSE06's charge −3 and −4 a neighbouring Al has moved into the vacant site and left its own, which makes another defect. So a level between such a charge and another joins two different defects. In HSE06 these atoms have left their sites in the clean stack, by up to 1.6 Å: in charge −1 and −2, Al197. The energies and levels of such a charge include that rearrangement. In charge 0 the atoms ended in different forms in HSE06 and r²SCAN, so part of their difference is one of structure.", "HSE06": 9.77, "HISS": 10.11, "r²SCAN": 8.93}], "agreement": {"margin": 0.05, "all methods": {"on_each_member's_sign": {"agree": 3, "disagree": 0}, "on_each_pair's_order": {"agree": 2, "disagree": 0, "too_close_to_tell": 1}}, "HISS against HSE06": {"on_each_member's_sign": {"agree": 3, "disagree": 0}, "on_each_pair's_order": {"agree": 2, "disagree": 0, "too_close_to_tell": 1}, "mean_difference": 0.45, "mean_absolute_difference_as_percent_of_the_mean_size": 4.7, "mean_absolute_difference_in_changes_between_members_as_percent_of_their_mean_size": 63.0}, "r²SCAN against HSE06": {"on_each_member's_sign": {"agree": 3, "disagree": 0}, "on_each_pair's_order": {"agree": 2, "disagree": 0, "too_close_to_tell": 1}, "mean_difference": -0.903, "mean_absolute_difference_as_percent_of_the_mean_size": 9.4, "mean_absolute_difference_in_changes_between_members_as_percent_of_their_mean_size": 37.0}}}, {"quantity": "the formation energy of charge −2, in eV, with atoms exchanged with their elements and the Fermi level at the valence edge of 4H-SiC", "methods_and_checks": ["Plane-wave PAW DFT, with waves that fade out about a cutoff of 510 eV and end at 561, the one k-point (¼, ¼, ¼) and 0.01 eV of Gaussian smearing. The meta-GGA r²SCAN and the screened hybrid HSE06 each relaxed all the atoms, at a fixed lattice. Each cell is a periodic stack of 200 to 350 atoms or so, and a charge's images are corrected for in a model of layered dielectrics. Each charge has the lowest form that a search found near that site with the charge kept at the defect. Where a level lies outside the stack's gap, one of its charges is only metastable, and may lie several eV over a form that gives its carrier to the bands. A layer's band edges are calculated apart, in the same functional on a k-mesh, and lined up by the potential at its inner atoms. They are the bulk material's, and lack a thin layer's confinement, though a monolayer's are those of the lone sheet. A crystal's have r²SCAN's shift from spin–orbit coupling, which nothing else has, and a glass's lie in the tails of its bands. Against 10 measured levels of dangling bonds at Si and SiC under SiO₂, HSE06 was 0.58 eV off on average (28% of the gap). That failed our check, as it did no better between like cases than predicting no change. On Si its +1/0 levels were on average 0.31 eV too low (28%), and its 0/−1 levels 0.13 eV too high (12%). On SiC those of a C adatom over a second-layer C, which may not be the measured centre, were 2.01 eV too high (62%). On the hollow site, which was tried afterwards, its +1/0 level was 0.43 eV too low (13%), and its 0/−1 level 0.92 eV too high (28%). Against 46 measured levels of main-group defects in bulk crystals, placed in the middle of such stacks' channels, HSE06 gave a value for 43, and was 0.13 eV off on average (7% of the gap). That missed our marks, but beat predicting no change between like cases. Against 24 measured levels of transition metals placed likewise, HSE06 was 0.18 eV off on average (13% of the gap). That passed our check. Against 9 measured levels in insulators, which are less surely assigned, HSE06 gave a value for 7, and was 0.54 eV off on average (8% of the insulator's calculated gap), mostly too low. That missed our marks, but beat predicting no change between like cases. Against 36 measured valence offsets at insulators, HSE06 was 0.73 eV off on average (36% of their size), mostly too low. That missed our marks, but beat predicting no change between like cases. HSE06's isotropic hyperfine couplings were a median of 22% from 9 measured ones. That missed our marks, but beat predicting no change between like cases. On Al₂O₃ on 4H-SiC(0001): The disorder of so small a cell leaves a built-in field of about 0.9 V/nm in the film, in HSE06, which shifts its levels with depth."], "members": [{"member": "5.9 Å into the 4H-SiC from interface 1, the Si face, (0001), of 4H-SiC under Al₂O₃ (at Si81, which was bonded to four C)", "note": "In HSE06's charge +2, +1 and 0 a neighbouring C has moved into the vacant site and left its own, which makes another defect. So a level between such a charge and another joins two different defects. In charge +2 and +1 the atoms ended in different forms in HSE06 and r²SCAN, so part of their difference is one of structure.", "HSE06": 11.94, "HISS": 12.87, "r²SCAN": 10.62}, {"member": "3.3 Å into the 4H-SiC from interface 1, the Si face, (0001), of 4H-SiC under Al₂O₃ (at Si117, which was bonded to four C)", "note": "In HSE06's charge +2, +1 and 0 a neighbouring C has moved into the vacant site and left its own, which makes another defect. So a level between such a charge and another joins two different defects.", "HSE06": 11.74, "HISS": 12.73, "r²SCAN": 10.42}, {"member": "0.8 Å into the 4H-SiC from interface 1, the Si face, (0001), of 4H-SiC under Al₂O₃ (at Si141, which was bonded to three C and one O)", "note": "In HSE06's charge +2, +1 and 0 a neighbouring C has moved into the vacant site and left its own, which makes another defect. So a level between such a charge and another joins two different defects. In HSE06's charge −3 and −4 a neighbouring Al has moved into the vacant site and left its own, which makes another defect. So a level between such a charge and another joins two different defects. In HSE06 these atoms have left their sites in the clean stack, by up to 1.6 Å: in charge −1 and −2, Al197. The energies and levels of such a charge include that rearrangement. In charge 0 the atoms ended in different forms in HSE06 and r²SCAN, so part of their difference is one of structure.", "HSE06": 11.56, "HISS": 12.43, "r²SCAN": 10.32}], "agreement": {"margin": 0.05, "all methods": {"on_each_member's_sign": {"agree": 3, "disagree": 0}, "on_each_pair's_order": {"agree": 3, "disagree": 0}}, "HISS against HSE06": {"on_each_member's_sign": {"agree": 3, "disagree": 0}, "on_each_pair's_order": {"agree": 3, "disagree": 0}, "mean_difference": 0.93, "mean_absolute_difference_as_percent_of_the_mean_size": 7.9, "mean_absolute_difference_in_changes_between_members_as_percent_of_their_mean_size": 31.6}, "r²SCAN against HSE06": {"on_each_member's_sign": {"agree": 3, "disagree": 0}, "on_each_pair's_order": {"agree": 3, "disagree": 0}, "mean_difference": -1.29, "mean_absolute_difference_as_percent_of_the_mean_size": 11.0, "mean_absolute_difference_in_changes_between_members_as_percent_of_their_mean_size": 21.1}}}, {"quantity": "the formation energy of charge −3, in eV, with atoms exchanged with their elements and the Fermi level at the valence edge of 4H-SiC", "methods_and_checks": ["Plane-wave PAW DFT, with waves that fade out about a cutoff of 510 eV and end at 561, the one k-point (¼, ¼, ¼) and 0.01 eV of Gaussian smearing. The meta-GGA r²SCAN and the screened hybrid HSE06 each relaxed all the atoms, at a fixed lattice. Each cell is a periodic stack of 200 to 350 atoms or so, and a charge's images are corrected for in a model of layered dielectrics. Each charge has the lowest form that a search found near that site with the charge kept at the defect. Where a level lies outside the stack's gap, one of its charges is only metastable, and may lie several eV over a form that gives its carrier to the bands. A layer's band edges are calculated apart, in the same functional on a k-mesh, and lined up by the potential at its inner atoms. They are the bulk material's, and lack a thin layer's confinement, though a monolayer's are those of the lone sheet. A crystal's have r²SCAN's shift from spin–orbit coupling, which nothing else has, and a glass's lie in the tails of its bands. Against 10 measured levels of dangling bonds at Si and SiC under SiO₂, HSE06 was 0.58 eV off on average (28% of the gap). That failed our check, as it did no better between like cases than predicting no change. On Si its +1/0 levels were on average 0.31 eV too low (28%), and its 0/−1 levels 0.13 eV too high (12%). On SiC those of a C adatom over a second-layer C, which may not be the measured centre, were 2.01 eV too high (62%). On the hollow site, which was tried afterwards, its +1/0 level was 0.43 eV too low (13%), and its 0/−1 level 0.92 eV too high (28%). Against 46 measured levels of main-group defects in bulk crystals, placed in the middle of such stacks' channels, HSE06 gave a value for 43, and was 0.13 eV off on average (7% of the gap). That missed our marks, but beat predicting no change between like cases. Against 24 measured levels of transition metals placed likewise, HSE06 was 0.18 eV off on average (13% of the gap). That passed our check. Against 9 measured levels in insulators, which are less surely assigned, HSE06 gave a value for 7, and was 0.54 eV off on average (8% of the insulator's calculated gap), mostly too low. That missed our marks, but beat predicting no change between like cases. Against 36 measured valence offsets at insulators, HSE06 was 0.73 eV off on average (36% of their size), mostly too low. That missed our marks, but beat predicting no change between like cases. HSE06's isotropic hyperfine couplings were a median of 22% from 9 measured ones. That missed our marks, but beat predicting no change between like cases. On Al₂O₃ on 4H-SiC(0001): The disorder of so small a cell leaves a built-in field of about 0.9 V/nm in the film, in HSE06, which shifts its levels with depth."], "members": [{"member": "5.9 Å into the 4H-SiC from interface 1, the Si face, (0001), of 4H-SiC under Al₂O₃ (at Si81, which was bonded to four C)", "note": "In HSE06's charge +2, +1 and 0 a neighbouring C has moved into the vacant site and left its own, which makes another defect. So a level between such a charge and another joins two different defects. In charge +2 and +1 the atoms ended in different forms in HSE06 and r²SCAN, so part of their difference is one of structure.", "HSE06": 14.65, "HISS": 16.01, "r²SCAN": 12.96}, {"member": "3.3 Å into the 4H-SiC from interface 1, the Si face, (0001), of 4H-SiC under Al₂O₃ (at Si117, which was bonded to four C)", "note": "In HSE06's charge +2, +1 and 0 a neighbouring C has moved into the vacant site and left its own, which makes another defect. So a level between such a charge and another joins two different defects.", "HSE06": 14.47, "HISS": 15.85, "r²SCAN": 12.8}, {"member": "0.8 Å into the 4H-SiC from interface 1, the Si face, (0001), of 4H-SiC under Al₂O₃ (at Si141, which was bonded to three C and one O)", "note": "In HSE06's charge +2, +1 and 0 a neighbouring C has moved into the vacant site and left its own, which makes another defect. So a level between such a charge and another joins two different defects. In HSE06's charge −3 and −4 a neighbouring Al has moved into the vacant site and left its own, which makes another defect. So a level between such a charge and another joins two different defects. In HSE06 these atoms have left their sites in the clean stack, by up to 1.6 Å: in charge −1 and −2, Al197. The energies and levels of such a charge include that rearrangement. In charge 0 the atoms ended in different forms in HSE06 and r²SCAN, so part of their difference is one of structure.", "HSE06": 12.65, "HISS": 14.13, "r²SCAN": 11.13}], "agreement": {"margin": 0.05, "all methods": {"on_each_member's_sign": {"agree": 3, "disagree": 0}, "on_each_pair's_order": {"agree": 3, "disagree": 0}}, "HISS against HSE06": {"on_each_member's_sign": {"agree": 3, "disagree": 0}, "on_each_pair's_order": {"agree": 3, "disagree": 0}, "mean_difference": 1.41, "mean_absolute_difference_as_percent_of_the_mean_size": 10.1, "mean_absolute_difference_in_changes_between_members_as_percent_of_their_mean_size": 6.0}, "r²SCAN against HSE06": {"on_each_member's_sign": {"agree": 3, "disagree": 0}, "on_each_pair's_order": {"agree": 3, "disagree": 0}, "mean_difference": -1.63, "mean_absolute_difference_as_percent_of_the_mean_size": 11.7, "mean_absolute_difference_in_changes_between_members_as_percent_of_their_mean_size": 8.5}}}, {"quantity": "the formation energy of charge −4, in eV, with atoms exchanged with their elements and the Fermi level at the valence edge of 4H-SiC", "methods_and_checks": ["Plane-wave PAW DFT, with waves that fade out about a cutoff of 510 eV and end at 561, the one k-point (¼, ¼, ¼) and 0.01 eV of Gaussian smearing. The meta-GGA r²SCAN and the screened hybrid HSE06 each relaxed all the atoms, at a fixed lattice. Each cell is a periodic stack of 200 to 350 atoms or so, and a charge's images are corrected for in a model of layered dielectrics. Each charge has the lowest form that a search found near that site with the charge kept at the defect. Where a level lies outside the stack's gap, one of its charges is only metastable, and may lie several eV over a form that gives its carrier to the bands. A layer's band edges are calculated apart, in the same functional on a k-mesh, and lined up by the potential at its inner atoms. They are the bulk material's, and lack a thin layer's confinement, though a monolayer's are those of the lone sheet. A crystal's have r²SCAN's shift from spin–orbit coupling, which nothing else has, and a glass's lie in the tails of its bands. Against 10 measured levels of dangling bonds at Si and SiC under SiO₂, HSE06 was 0.58 eV off on average (28% of the gap). That failed our check, as it did no better between like cases than predicting no change. On Si its +1/0 levels were on average 0.31 eV too low (28%), and its 0/−1 levels 0.13 eV too high (12%). On SiC those of a C adatom over a second-layer C, which may not be the measured centre, were 2.01 eV too high (62%). On the hollow site, which was tried afterwards, its +1/0 level was 0.43 eV too low (13%), and its 0/−1 level 0.92 eV too high (28%). Against 46 measured levels of main-group defects in bulk crystals, placed in the middle of such stacks' channels, HSE06 gave a value for 43, and was 0.13 eV off on average (7% of the gap). That missed our marks, but beat predicting no change between like cases. Against 24 measured levels of transition metals placed likewise, HSE06 was 0.18 eV off on average (13% of the gap). That passed our check. Against 9 measured levels in insulators, which are less surely assigned, HSE06 gave a value for 7, and was 0.54 eV off on average (8% of the insulator's calculated gap), mostly too low. That missed our marks, but beat predicting no change between like cases. Against 36 measured valence offsets at insulators, HSE06 was 0.73 eV off on average (36% of their size), mostly too low. That missed our marks, but beat predicting no change between like cases. HSE06's isotropic hyperfine couplings were a median of 22% from 9 measured ones. That missed our marks, but beat predicting no change between like cases. On Al₂O₃ on 4H-SiC(0001): The disorder of so small a cell leaves a built-in field of about 0.9 V/nm in the film, in HSE06, which shifts its levels with depth."], "members": [{"member": "5.9 Å into the 4H-SiC from interface 1, the Si face, (0001), of 4H-SiC under Al₂O₃ (at Si81, which was bonded to four C)", "note": "In HSE06's charge +2, +1 and 0 a neighbouring C has moved into the vacant site and left its own, which makes another defect. So a level between such a charge and another joins two different defects. In charge +2 and +1 the atoms ended in different forms in HSE06 and r²SCAN, so part of their difference is one of structure.", "HSE06": 17.82, "HISS": 19.65, "r²SCAN": 15.79}, {"member": "3.3 Å into the 4H-SiC from interface 1, the Si face, (0001), of 4H-SiC under Al₂O₃ (at Si117, which was bonded to four C)", "note": "In HSE06's charge +2, +1 and 0 a neighbouring C has moved into the vacant site and left its own, which makes another defect. So a level between such a charge and another joins two different defects.", "HSE06": 17.75, "HISS": 19.61, "r²SCAN": 15.7}, {"member": "0.8 Å into the 4H-SiC from interface 1, the Si face, (0001), of 4H-SiC under Al₂O₃ (at Si141, which was bonded to three C and one O)", "note": "In HSE06's charge +2, +1 and 0 a neighbouring C has moved into the vacant site and left its own, which makes another defect. So a level between such a charge and another joins two different defects. In HSE06's charge −3 and −4 a neighbouring Al has moved into the vacant site and left its own, which makes another defect. So a level between such a charge and another joins two different defects. In HSE06 these atoms have left their sites in the clean stack, by up to 1.6 Å: in charge −1 and −2, Al197. The energies and levels of such a charge include that rearrangement. In charge 0 the atoms ended in different forms in HSE06 and r²SCAN, so part of their difference is one of structure.", "HSE06": 14.02, "HISS": 15.67, "r²SCAN": 12.28}], "agreement": {"margin": 0.05, "all methods": {"on_each_member's_sign": {"agree": 3, "disagree": 0}, "on_each_pair's_order": {"agree": 2, "disagree": 0, "too_close_to_tell": 1}}, "HISS against HSE06": {"on_each_member's_sign": {"agree": 3, "disagree": 0}, "on_each_pair's_order": {"agree": 2, "disagree": 0, "too_close_to_tell": 1}, "mean_difference": 1.78, "mean_absolute_difference_as_percent_of_the_mean_size": 10.8, "mean_absolute_difference_in_changes_between_members_as_percent_of_their_mean_size": 5.5}, "r²SCAN against HSE06": {"on_each_member's_sign": {"agree": 3, "disagree": 0}, "on_each_pair's_order": {"agree": 3, "disagree": 0}, "mean_difference": -1.94, "mean_absolute_difference_as_percent_of_the_mean_size": 11.7, "mean_absolute_difference_in_changes_between_members_as_percent_of_their_mean_size": 8.2}}}]}